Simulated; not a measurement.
{"series": "The resistance that guests add to the Σ5 (001) twist boundary of Rh (fcc)", "what_changes": "the guest", "about": "These values are gathered from the members' own records, and the series may have further members that aren't given here. A pair of members is compared in the methods that have both. The methods disagree on it if two put it in opposite orders, each by more than any stated margin, and it's otherwise too close to tell if one is within that margin. Signs are counted likewise. A percentage is null where the mean size is within the margin. Agreement between methods doesn't show that they're right.", "quantities": [{"quantity": "the added specific resistance at 1.38 guests per nm², in fΩ m²", "methods_and_checks": [{"for": ["Ag", "Al", "B", "C", "Cl", "Cu", "F", "H", "Mg", "Mo", "N", "O", "P", "Ru", "S", "Si", "Sn", "Ta", "Ti", "W", "Zn"], "about": "Landauer transmission from plane-wave DFT, in r²SCAN, PBEsol and LAK (the meta-GGA of Lebeda, Aschebrock and Kümmel), across one flat, ordered boundary that r²SCAN relaxed from potentials' proposals. The resistance leaves out the perfect crystals' ballistic one. We found no usable measurement of what a known amount of an impurity adds to a boundary's resistance. On elemental metals' clean boundaries this method missed its lab check, as in earlier studies, since real polycrystals resisted up to several times as much. The guests are an ordered array, relaxed from the lowest site that a dilute search found."}, {"for": ["Co", "Mn", "Ni"], "about": "The resistance leaves out the perfect crystals' ballistic one. We found no usable measurement of what a known amount of an impurity adds to a boundary's resistance. On elemental metals' clean boundaries this method missed its lab check, as in earlier studies, since real polycrystals resisted up to several times as much. The guests are an ordered array, relaxed from the lowest site that a dilute search found."}], "members": [{"member": "Ag", "note": "The clean boundary has 0.398 fΩ m² in r²SCAN. In r²SCAN and PBEsol and LAK this cell or the clean one lacks the second, refined self-consistent run, so their difference is less sure.", "r²SCAN": 0.041, "PBEsol": 0.038, "LAK": 0.043}, {"member": "Al", "note": "The clean boundary has 0.398 fΩ m² in r²SCAN. In r²SCAN and PBEsol and LAK this cell or the clean one lacks the second, refined self-consistent run, so their difference is less sure.", "r²SCAN": 0.043, "PBEsol": 0.038, "LAK": 0.045}, {"member": "B", "note": "The clean boundary has 0.398 fΩ m² in r²SCAN. From its start at the searched site the grains slid by 0.5 Å, and neighbours' distances changed by up to 0.6 Å. So the boundary has changed its form, and the added resistance includes that. In r²SCAN and PBEsol and LAK this cell or the clean one lacks the second, refined self-consistent run, so their difference is less sure.", "r²SCAN": -0.001, "PBEsol": -0.01, "LAK": 0.005}, {"member": "C", "note": "The clean boundary has 0.398 fΩ m² in r²SCAN. In r²SCAN and PBEsol and LAK this cell or the clean one lacks the second, refined self-consistent run, so their difference is less sure.", "r²SCAN": 0.028, "PBEsol": 0.024, "LAK": 0.031}, {"member": "Cl", "note": "The clean boundary has 0.398 fΩ m² in r²SCAN. In r²SCAN and PBEsol and LAK this cell or the clean one lacks the second, refined self-consistent run, so their difference is less sure.", "r²SCAN": 0.051, "PBEsol": 0.045, "LAK": 0.056}, {"member": "Co", "r²SCAN": 0.034, "PBEsol": 0.02, "LDA": 0.018}, {"member": "Cu", "note": "The clean boundary has 0.398 fΩ m² in r²SCAN. In r²SCAN and PBEsol and LAK this cell or the clean one lacks the second, refined self-consistent run, so their difference is less sure.", "r²SCAN": 0.022, "PBEsol": 0.019, "LAK": 0.023}, {"member": "F", "note": "The clean boundary has 0.398 fΩ m² in r²SCAN. In r²SCAN and PBEsol and LAK this cell or the clean one lacks the second, refined self-consistent run, so their difference is less sure.", "r²SCAN": 0.036, "PBEsol": 0.03, "LAK": 0.04}, {"member": "H", "note": "The clean boundary has 0.398 fΩ m² in r²SCAN. In r²SCAN and PBEsol and LAK this cell or the clean one lacks the second, refined self-consistent run, so their difference is less sure.", "r²SCAN": 0.01, "PBEsol": 0.009, "LAK": 0.01}, {"member": "Mg", "note": "The clean boundary has 0.398 fΩ m² in r²SCAN. In r²SCAN and PBEsol and LAK this cell or the clean one lacks the second, refined self-consistent run, so their difference is less sure.", "r²SCAN": 0.058, "PBEsol": 0.055, "LAK": 0.06}, {"member": "Mn", "r²SCAN": 0.045, "PBEsol": 0.035, "LDA": 0.033}, {"member": "Mo", "note": "The clean boundary has 0.398 fΩ m² in r²SCAN. In r²SCAN and PBEsol and LAK this cell or the clean one lacks the second, refined self-consistent run, so their difference is less sure.", "r²SCAN": 0.039, "PBEsol": 0.039, "LAK": 0.037}, {"member": "N", "note": "The clean boundary has 0.398 fΩ m² in r²SCAN. In r²SCAN and PBEsol and LAK this cell or the clean one lacks the second, refined self-consistent run, so their difference is less sure.", "r²SCAN": 0.01, "PBEsol": 0.004, "LAK": 0.013}, {"member": "Ni", "r²SCAN": 0.025, "PBEsol": 0.017, "LDA": 0.017}, {"member": "O", "note": "The clean boundary has 0.398 fΩ m² in r²SCAN. In r²SCAN and PBEsol and LAK this cell or the clean one lacks the second, refined self-consistent run, so their difference is less sure.", "r²SCAN": 0.007, "PBEsol": 0.001, "LAK": 0.011}, {"member": "P", "note": "The clean boundary has 0.398 fΩ m² in r²SCAN. From its start at the searched site the grains slid by 0.7 Å, and neighbours' distances changed by up to 0.6 Å. So the boundary has changed its form, and the added resistance includes that. The methods differ by more than twofold on what the guest adds, so its size is unsettled. In r²SCAN and PBEsol and LAK this cell or the clean one lacks the second, refined self-consistent run, so their difference is less sure.", "r²SCAN": 0.022, "PBEsol": 0.01, "LAK": 0.032}, {"member": "Ru", "note": "The clean boundary has 0.398 fΩ m² in r²SCAN. In r²SCAN and PBEsol and LAK this cell or the clean one lacks the second, refined self-consistent run, so their difference is less sure.", "r²SCAN": 0.016, "PBEsol": 0.016, "LAK": 0.014}, {"member": "S", "note": "The clean boundary has 0.398 fΩ m² in r²SCAN. In r²SCAN and PBEsol and LAK this cell or the clean one lacks the second, refined self-consistent run, so their difference is less sure.", "r²SCAN": 0.065, "PBEsol": 0.059, "LAK": 0.069}, {"member": "Si", "note": "The clean boundary has 0.398 fΩ m² in r²SCAN. In r²SCAN and PBEsol and LAK this cell or the clean one lacks the second, refined self-consistent run, so their difference is less sure.", "r²SCAN": 0.019, "PBEsol": 0.011, "LAK": 0.026}, {"member": "Sn", "note": "The clean boundary has 0.398 fΩ m² in r²SCAN. In r²SCAN and PBEsol and LAK this cell or the clean one lacks the second, refined self-consistent run, so their difference is less sure.", "r²SCAN": 0.075, "PBEsol": 0.07, "LAK": 0.077}, {"member": "Ta", "note": "The clean boundary has 0.398 fΩ m² in r²SCAN. In r²SCAN and PBEsol and LAK this cell or the clean one lacks the second, refined self-consistent run, so their difference is less sure.", "r²SCAN": 0.046, "PBEsol": 0.046, "LAK": 0.044}, {"member": "Ti", "note": "The clean boundary has 0.398 fΩ m² in r²SCAN. In r²SCAN and PBEsol and LAK this cell or the clean one lacks the second, refined self-consistent run, so their difference is less sure.", "r²SCAN": 0.05, "PBEsol": 0.05, "LAK": 0.046}, {"member": "W", "note": "The clean boundary has 0.398 fΩ m² in r²SCAN. In r²SCAN and PBEsol and LAK this cell or the clean one lacks the second, refined self-consistent run, so their difference is less sure.", "r²SCAN": 0.041, "PBEsol": 0.041, "LAK": 0.039}, {"member": "Zn", "note": "The clean boundary has 0.398 fΩ m² in r²SCAN. In r²SCAN and PBEsol and LAK this cell or the clean one lacks the second, refined self-consistent run, so their difference is less sure.", "r²SCAN": 0.038, "PBEsol": 0.035, "LAK": 0.039}], "agreement": {"margin": 0.012, "PBEsol against r²SCAN": {"on_each_member's_sign": {"agree": 18, "disagree": 0, "too_close_to_tell": 6}, "on_each_pair's_order": {"agree": 173, "disagree": 0, "too_close_to_tell": 103}, "mean_difference": -0.00492, "mean_absolute_difference_as_percent_of_the_mean_size": 14.4, "mean_absolute_difference_in_changes_between_members_as_percent_of_their_mean_size": 20.3}, "LAK against r²SCAN": {"on_each_member's_sign": {"agree": 17, "disagree": 0, "too_close_to_tell": 4}, "on_each_pair's_order": {"agree": 131, "disagree": 0, "too_close_to_tell": 79}, "mean_difference": 0.0021, "mean_absolute_difference_as_percent_of_the_mean_size": 9.5, "mean_absolute_difference_in_changes_between_members_as_percent_of_their_mean_size": 16.7}, "LDA against r²SCAN": {"on_each_member's_sign": {"agree": 3, "disagree": 0}, "on_each_pair's_order": {"agree": 1, "disagree": 0, "too_close_to_tell": 2}, "mean_difference": -0.012, "mean_absolute_difference_as_percent_of_the_mean_size": 34.6, "mean_absolute_difference_in_changes_between_members_as_percent_of_their_mean_size": 40.0}}}, {"quantity": "the added specific resistance at 2.77 guests per nm², in fΩ m²", "methods_and_checks": [{"for": ["Ag", "Al", "B", "C", "Cl", "Cu", "F", "H", "Mg", "Mo", "N", "O", "P", "Ru", "S", "Si", "Sn", "Ta", "Ti", "W", "Zn"], "about": "Landauer transmission from plane-wave DFT, in r²SCAN, PBEsol and LAK (the meta-GGA of Lebeda, Aschebrock and Kümmel), across one flat, ordered boundary that r²SCAN relaxed from potentials' proposals. The resistance leaves out the perfect crystals' ballistic one. We found no usable measurement of what a known amount of an impurity adds to a boundary's resistance. On elemental metals' clean boundaries this method missed its lab check, as in earlier studies, since real polycrystals resisted up to several times as much. The guests are an ordered array, relaxed from the lowest site that a dilute search found."}, {"for": ["Co", "Mn", "Ni"], "about": "The resistance leaves out the perfect crystals' ballistic one. We found no usable measurement of what a known amount of an impurity adds to a boundary's resistance. On elemental metals' clean boundaries this method missed its lab check, as in earlier studies, since real polycrystals resisted up to several times as much. The guests are an ordered array, relaxed from the lowest site that a dilute search found."}], "members": [{"member": "Ag", "note": "The clean boundary has 0.398 fΩ m² in r²SCAN. In r²SCAN and PBEsol and LAK this cell or the clean one lacks the second, refined self-consistent run, so their difference is less sure.", "r²SCAN": 0.092, "PBEsol": 0.087, "LAK": 0.097}, {"member": "Al", "note": "The clean boundary has 0.398 fΩ m² in r²SCAN. In r²SCAN and PBEsol and LAK this cell or the clean one lacks the second, refined self-consistent run, so their difference is less sure.", "r²SCAN": 0.111, "PBEsol": 0.103, "LAK": 0.115}, {"member": "B", "note": "The clean boundary has 0.398 fΩ m² in r²SCAN. From its start at the searched site the grains slid by 0.8 Å, and neighbours' distances changed by up to 0.8 Å. So the boundary has changed its form, and the added resistance includes that. The methods differ by more than twofold on what the guest adds, so its size is unsettled. In r²SCAN and PBEsol and LAK this cell or the clean one lacks the second, refined self-consistent run, so their difference is less sure.", "r²SCAN": 0.027, "PBEsol": 0.014, "LAK": 0.038}, {"member": "C", "note": "The clean boundary has 0.398 fΩ m² in r²SCAN. In r²SCAN and PBEsol and LAK this cell or the clean one lacks the second, refined self-consistent run, so their difference is less sure.", "r²SCAN": 0.057, "PBEsol": 0.049, "LAK": 0.064}, {"member": "Cl", "note": "The clean boundary has 0.398 fΩ m² in r²SCAN. In r²SCAN and PBEsol and LAK this cell or the clean one lacks the second, refined self-consistent run, so their difference is less sure.", "r²SCAN": 0.129, "PBEsol": 0.116, "LAK": 0.141}, {"member": "Co", "r²SCAN": 0.081, "PBEsol": 0.051, "LDA": 0.043}, {"member": "Cu", "note": "The clean boundary has 0.398 fΩ m² in r²SCAN. In r²SCAN and PBEsol and LAK this cell or the clean one lacks the second, refined self-consistent run, so their difference is less sure.", "r²SCAN": 0.053, "PBEsol": 0.047, "LAK": 0.056}, {"member": "F", "note": "The clean boundary has 0.398 fΩ m² in r²SCAN. From its start at the searched site the grains slid by 0.4 Å, and neighbours' distances changed by up to 0.3 Å. So the boundary has changed its form, and the added resistance includes that. In r²SCAN and PBEsol and LAK this cell or the clean one lacks the second, refined self-consistent run, so their difference is less sure.", "r²SCAN": 0.103, "PBEsol": 0.094, "LAK": 0.11}, {"member": "H", "note": "The clean boundary has 0.398 fΩ m² in r²SCAN. In r²SCAN and PBEsol and LAK this cell or the clean one lacks the second, refined self-consistent run, so their difference is less sure.", "r²SCAN": 0.019, "PBEsol": 0.019, "LAK": 0.02}, {"member": "Mg", "note": "The clean boundary has 0.398 fΩ m² in r²SCAN. In r²SCAN and PBEsol and LAK this cell or the clean one lacks the second, refined self-consistent run, so their difference is less sure.", "r²SCAN": 0.133, "PBEsol": 0.128, "LAK": 0.137}, {"member": "Mn", "r²SCAN": 0.103, "PBEsol": 0.085, "LDA": 0.08}, {"member": "Mo", "note": "The clean boundary has 0.398 fΩ m² in r²SCAN. From its start at the searched site the grains slid by 0.5 Å, and neighbours' distances changed by up to 0.5 Å. So the boundary has changed its form, and the added resistance includes that. In r²SCAN and PBEsol and LAK this cell or the clean one lacks the second, refined self-consistent run, so their difference is less sure.", "r²SCAN": 0.086, "PBEsol": 0.084, "LAK": 0.085}, {"member": "N", "note": "The clean boundary has 0.398 fΩ m² in r²SCAN. In r²SCAN and PBEsol and LAK this cell or the clean one lacks the second, refined self-consistent run, so their difference is less sure.", "r²SCAN": 0.01, "PBEsol": 0.0, "LAK": 0.019}, {"member": "Ni", "r²SCAN": 0.06, "PBEsol": 0.041, "LDA": 0.042}, {"member": "O", "note": "The clean boundary has 0.398 fΩ m² in r²SCAN. In r²SCAN and PBEsol and LAK this cell or the clean one lacks the second, refined self-consistent run, so their difference is less sure.", "r²SCAN": 0.006, "PBEsol": -0.007, "LAK": 0.016}, {"member": "P", "note": "The clean boundary has 0.398 fΩ m² in r²SCAN. From its start at the searched site the grains slid by 0.8 Å, and neighbours' distances changed by up to 0.7 Å. So the boundary has changed its form, and the added resistance includes that. The methods differ by more than twofold on what the guest adds, so its size is unsettled. In r²SCAN and PBEsol and LAK this cell or the clean one lacks the second, refined self-consistent run, so their difference is less sure.", "r²SCAN": 0.048, "PBEsol": 0.032, "LAK": 0.065}, {"member": "Ru", "note": "The clean boundary has 0.398 fΩ m² in r²SCAN. In r²SCAN and PBEsol and LAK this cell or the clean one lacks the second, refined self-consistent run, so their difference is less sure.", "r²SCAN": 0.03, "PBEsol": 0.033, "LAK": 0.027}, {"member": "S", "note": "The clean boundary has 0.398 fΩ m² in r²SCAN. From its start at the searched site the grains slid by 0.4 Å, and neighbours' distances changed by up to 0.3 Å. So the boundary has changed its form, and the added resistance includes that. In r²SCAN and PBEsol and LAK this cell or the clean one lacks the second, refined self-consistent run, so their difference is less sure.", "r²SCAN": 0.159, "PBEsol": 0.146, "LAK": 0.169}, {"member": "Si", "note": "The clean boundary has 0.398 fΩ m² in r²SCAN. From its start at the searched site the grains slid by 0.5 Å, and neighbours' distances changed by up to 0.5 Å. So the boundary has changed its form, and the added resistance includes that. In r²SCAN and PBEsol and LAK this cell or the clean one lacks the second, refined self-consistent run, so their difference is less sure.", "r²SCAN": 0.055, "PBEsol": 0.041, "LAK": 0.065}, {"member": "Sn", "note": "The clean boundary has 0.398 fΩ m² in r²SCAN. In r²SCAN and PBEsol and LAK this cell or the clean one lacks the second, refined self-consistent run, so their difference is less sure.", "r²SCAN": 0.181, "PBEsol": 0.174, "LAK": 0.187}, {"member": "Ta", "note": "The clean boundary has 0.398 fΩ m² in r²SCAN. From its start at the searched site the grains slid by 0.8 Å, and neighbours' distances changed by up to 0.8 Å. So the boundary has changed its form, and the added resistance includes that. In r²SCAN and PBEsol and LAK this cell or the clean one lacks the second, refined self-consistent run, so their difference is less sure.", "r²SCAN": 0.111, "PBEsol": 0.104, "LAK": 0.112}, {"member": "Ti", "note": "The clean boundary has 0.398 fΩ m² in r²SCAN. From its start at the searched site the grains slid by 0.6 Å, and neighbours' distances changed by up to 0.6 Å. So the boundary has changed its form, and the added resistance includes that. In r²SCAN and PBEsol and LAK this cell or the clean one lacks the second, refined self-consistent run, so their difference is less sure.", "r²SCAN": 0.107, "PBEsol": 0.103, "LAK": 0.107}, {"member": "W", "note": "The clean boundary has 0.398 fΩ m² in r²SCAN. From its start at the searched site the grains slid by 0.7 Å, and neighbours' distances changed by up to 0.6 Å. So the boundary has changed its form, and the added resistance includes that. In r²SCAN and PBEsol and LAK this cell or the clean one lacks the second, refined self-consistent run, so their difference is less sure.", "r²SCAN": 0.098, "PBEsol": 0.094, "LAK": 0.099}, {"member": "Zn", "note": "The clean boundary has 0.398 fΩ m² in r²SCAN. In r²SCAN and PBEsol and LAK this cell or the clean one lacks the second, refined self-consistent run, so their difference is less sure.", "r²SCAN": 0.095, "PBEsol": 0.09, "LAK": 0.098}], "agreement": {"margin": 0.012, "PBEsol against r²SCAN": {"on_each_member's_sign": {"agree": 22, "disagree": 0, "too_close_to_tell": 2}, "on_each_pair's_order": {"agree": 222, "disagree": 0, "too_close_to_tell": 54}, "mean_difference": -0.00942, "mean_absolute_difference_as_percent_of_the_mean_size": 11.9, "mean_absolute_difference_in_changes_between_members_as_percent_of_their_mean_size": 14.7}, "LAK against r²SCAN": {"on_each_member's_sign": {"agree": 19, "disagree": 0, "too_close_to_tell": 2}, "on_each_pair's_order": {"agree": 177, "disagree": 0, "too_close_to_tell": 33}, "mean_difference": 0.00557, "mean_absolute_difference_as_percent_of_the_mean_size": 7.3, "mean_absolute_difference_in_changes_between_members_as_percent_of_their_mean_size": 10.2}, "LDA against r²SCAN": {"on_each_member's_sign": {"agree": 3, "disagree": 0}, "on_each_pair's_order": {"agree": 2, "disagree": 0, "too_close_to_tell": 1}, "mean_difference": -0.0263, "mean_absolute_difference_as_percent_of_the_mean_size": 32.4, "mean_absolute_difference_in_changes_between_members_as_percent_of_their_mean_size": 46.5}}}]}